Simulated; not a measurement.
{"formula": "Sr2Pd4GeBi3", "space_group": "P-4m2", "property": "Bader charges", "method": {"name": "r²SCAN, with Bader's analysis of the density", "program": "our DFT code", "known_error": "In our tests on over 100 crystals, our DFT code's and VASP's mean charges of an element differed by 0.01 e in the median, and by about 0.3 e at most, in perchlorates, where our DFT code's match a calculation with all the electrons."}, "notes": ["Sites are numbered by element in the order of the structure's list, and are given only where an element's atoms differ by 0.05 e or more.", "A Bader charge is not an oxidation state: in a salt it's usually smaller, and in an alloy it also counts how the atoms share the space.", "Our own script averages the atoms' charges, and gives any maximum of the density on a bond between two like atoms of a non-metal or metalloid to those atoms.", "Electrons between the atoms, as in an electride, count as an atom's unless the density has a maximum there.", "The values leave out spin–orbit coupling."], "structure": {"cell": {"a": 4.726, "c": 10.817}, "sites": [["Sr", "2g", 0, 0.5, 0.2494], ["Pd", "1a", 0, 0, 0], ["Pd", "1b", 0.5, 0.5, 0], ["Pd", "2g", 0, 0.5, 0.6173], ["Ge", "1c", 0.5, 0.5, 0.5], ["Bi", "1d", 0, 0, 0.5], ["Bi", "2g", 0, 0.5, 0.8693]], "relaxed_in": "r²SCAN", "starting_structure": "a calculated one from the Alexandria database"}, "values": {"mean_charges_e": {"Sr": 1.44, "Pd": -0.66, "Ge": -0.12, "Bi": -0.04}, "charges_of_unlike_sites_e": {"Pd1": -0.57, "Pd2": -0.57, "Pd3": -0.74, "Bi1": 0.07, "Bi2": -0.1}, "mean_basin_volumes_Å3": {"Sr": 20.2, "Pd": 23.4, "Ge": 22.6, "Bi": 28.3}}, "ground_state": {"method": "r²SCAN", "program": "our DFT code", "energy_above_hull_meV_per_atom": 68, "magnetic_order": "none"}, "run_times": {"this_property": ["Our DFT code, r²SCAN single point with Bader charges (10 atoms, 384 k-points): 48 s on 4 vCPUs (AMD EPYC)."]}}